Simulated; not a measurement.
{"formula": "YAlSe3", "space_group": "Pm", "property": "Bader charges", "method": {"name": "r²SCAN+rVV10, with Bader's analysis of the density", "program": "our DFT code", "known_error": "In our tests on over 100 crystals, our DFT code's and VASP's mean charges of an element differed by 0.01 e in the median, and by about 0.3 e at most, in perchlorates, where our DFT code's match a calculation with all the electrons."}, "notes": ["Sites are numbered by element in the order of the structure's list, and are given only where an element's atoms differ by 0.05 e or more.", "A Bader charge is not an oxidation state: in a salt it's usually smaller, and in an alloy it also counts how the atoms share the space.", "Our own script averages the atoms' charges, and gives any maximum of the density on a bond between two like atoms of a non-metal or metalloid to those atoms.", "The remaining notes are on the crystal's structure and ground state.", "The gap in r²SCAN+rVV10 is typically 20 to 30% too narrow, by our tests."], "structure": {"cell": {"a": 7.256, "b": 3.887, "c": 10.224, "beta": 105.87}, "sites": [["Y", "1a", 0, 0, 0], ["Y", "1a", 0.0009, 0, 0.3758], ["Al", "1b", 0.2121, 0.5, 0.6527], ["Al", "1b", 0.5685, 0.5, 0.0159], ["Se", "1a", 0.3619, 0, 0.5849], ["Se", "1a", 0.6326, 0, 0.1611], ["Se", "1b", 0.127, 0.5, 0.2147], ["Se", "1b", 0.2325, 0.5, 0.8936], ["Se", "1b", 0.7407, 0.5, 0.8547], ["Se", "1b", 0.8812, 0.5, 0.5307]], "relaxed_in": "r²SCAN+rVV10", "starting_structure": "a calculated one from the Alexandria database"}, "values": {"mean_charges_e": {"Y": 1.95, "Al": 2.22, "Se": -1.39}, "charges_of_unlike_sites_e": {"Se1": -1.41, "Se2": -1.47, "Se3": -1.31, "Se4": -1.47, "Se5": -1.34, "Se6": -1.34}, "mean_basin_volumes_Å3": {"Y": 15.3, "Al": 6.1, "Se": 38.4}}, "ground_state": {"method": "r²SCAN+rVV10", "program": "our DFT code", "energy_above_hull_meV_per_atom": 25, "magnetic_order": "none"}, "run_times": {"this_property": ["Our DFT code, r²SCAN+rVV10 single point with Bader charges (10 atoms, 140 k-points): 14 s on 16 vCPUs (AMD EPYC)."]}}